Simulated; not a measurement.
{"material": "Rh(111) on BeAl₂O₄(101) (olivine structure)", "family": "metal films on oxides and halides", "design": {"metal": "Rh(111)", "substrate": "BeAl2O4(101)"}, "interface": "Rh(111) on BeAl₂O₄(101) (olivine structure)", "metal_structure": "fcc", "model": "A clean film on a clean face, at 0 K. It is strained to a common cell with at least six of its atoms to a layer, and never to a smaller one or a multiple of that, even where the two lattices match, so it usually meets the face at many different sites. The work of adhesion is the work to part them, or twice the metal's surface energy if that is less. The contact angle follows from it by the Young–Dupré equation.", "method": "r²SCAN+rVV10 with PAW at 450 eV, in the DFT code. The learned potential PET-MAD searched for the face's reconstruction and the film's placing, and DFT relaxed the lowest that it found, with the ceramic's lower half held and the film's outer layers rigid. There is no dipole correction. Each material's crystal and surface energy, and an insulator's band edges, were calculated once beforehand, and aren't among this design's timed runs.", "check_against_measurements": {"summary": "The work of adhesion was compared with published wetting, mostly read at second hand (Harding 1970, Ogino 1973, Li 1992, Gladkikh 2015, and others). Nearly all is of liquid drops, whose works were divided by 0.78, the median ratio of the liquids' measured tensions to the calculated surface energies. On 46 pairs, changes were 0.73 J/m² off, against 0.84 for predicting none, but changes of substrate alone were no better than predicting none, and Fe, Co and Ni on silica came out about 1 J/m² too low. So the least change is supported only for a change of metal. A single contact angle, fitted to all pairs, does better, at 0.60. Pairs that reacted in the laboratory were left out, though some are allowed here, such as Ti on MgO. The angle was not scored, and the height and the barrier are unchecked. Three pairs that were found later, on Y₂O₃ and BaTiO₃, were missed by 0.4 to 0.6 J/m², and leave those figures nearly as they are. Only 16 of the listed crystals were compared, so the rest are unchecked, as are films of Sb, Bi and compounds.", "properties": {"work of adhesion": {"bar": "missed, with an error in a change of 0.73 J/m² where at most 0.45 was allowed, and 73% of signs right where 80% were needed", "least_change_taken_as_resolved": "0.8 J/m²"}}, "failed": {"a work of adhesion's change between two substrates": "an error in a change of 0.68 J/m², against a bar of 0.45 and 0.60 for predicting no change"}}, "work_of_adhesion_J_per_m2": 1.39, "work_to_part_J_per_m2": 1.39, "work_to_part_before_sides_relax_J_per_m2": 2.02, "work_to_part_by_PET_MAD_J_per_m2": 0.9, "given_back_as_sides_relax_J_per_m2": {"film": 0.12, "ceramic": 0.5}, "contact_angle_degrees": 119, "metal_surface_energy_J_per_m2": 2.67, "ceramic_surface_energy_mean_of_both_faces_J_per_m2": 2.5, "first_layer_above_highest_ceramic_atom_angstrom": 1.47, "first_layer_to_nearest_ceramic_atom": {"Rh–Be": {"least_angstrom": 2.22, "mean_angstrom": 3.06, "film_atoms": 18, "film_atoms_near_the_least": 7, "near_means_within_angstrom": 0.35}, "Rh–O": {"least_angstrom": 2.07, "mean_angstrom": 2.63, "film_atoms": 18, "film_atoms_near_the_least": 9, "near_means_within_angstrom": 0.35}, "Rh–Al": {"least_angstrom": 2.74, "mean_angstrom": 3.24, "film_atoms": 18, "film_atoms_near_the_least": 8, "near_means_within_angstrom": 0.35}}, "in_the_top_angstrom_of_a_cell_of_the_bare_face": "2 Be and 4 O", "area_angstrom2": 113.3, "film_principal_strains": [0.0426, -0.028], "angle_as_laid_between_film_shortest_in_plane_bond_and_face_shortest_repeat_degrees": 0.0, "k_mesh": [5, 2, 1], "electron_barrier_with_HSE06_edges_eV": 4.87, "ceramic_HSE06_gap_on_its_mesh_eV": 8.39, "barrier_range_over_the_middle_atoms_eV": 0.85, "barrier_definition": "The bulk's HSE06 conduction edge, lined up on the electrostatic potential at the slab's middle atoms, less the slab's r²SCAN+rVV10 Fermi level. The range is the span of those atoms' line-ups. That span is between single sites of a thin, relaxed slab, and isn't the mean's error. In 173 test designs the innermost atoms alone moved the mean by at most about 0.25 eV.", "bulk_HSE06_and_r2SCAN_edges_seconds_on_16_CPUs": 66, "crystals": ["BeAl₂O₄ is indexed in Pnma, with a = 9.386 Å, b = 5.464 Å, c = 4.415 Å, as DFT relaxed it. It started from the Crystallography Open Database's entry 9005861, which PET-MAD relaxed first."], "structure_relaxed_by_PET_MAD": {"cell_angstrom": [[0.0, 5.464, 0.0], [-20.745, 0.0, 0.0], [0.0, 0.0, 31.056]], "elements": ["Be", "Be", "O", "O", "O", "O", "Be", "Be", "O", "O", "O", "O", "Al", "Al", "Al", "Al", "O", "O", "O", "O", "O", "O", "O", "O", "Al", "Al", "Al", "Al", "Al", "Al", "Al", "Al", "O", "O", "O", "O", "O", "O", "O", "O", "Al", "Al", "Al", "Al", "O", "O", "O", "O", "Be", "Be", "O", "O", "O", "O", "Be", "Be", "Be", "Be", "O", "O", "O", "O", "Be", "Be", "O", "O", "O", "O", "Al", "Al", "Al", "Al", "O", "O", "O", "O", "O", "O", "O", "O", "Al", "Al", "Al", "Al", "Al", "Al", "Al", "Al", "O", "O", "O", "O", "O", "O", "O", "O", "Al", "Al", "Al", "Al", "O", "O", "O", "O", "Be", "Be", "O", "O", "O", "O", "Be", "Be", "Be", "Be", "O", "O", "O", "O", "Be", "Be", "O", "O", "O", "O", "Al", "Al", "Al", "Al", "O", "O", "O", "O", "O", "O", "O", "O", "Al", "Al", "Al", "Al", "Al", "Al", "Al", "Al", "O", "O", "O", "O", "O", "O", "O", "O", "Al", "Al", "Al", "Al", "O", "O", "O", "O", "Be", "Be", "O", "O", "O", "O", "Be", "Be", "Rh", "Rh", "Rh", "Rh", "Rh", "Rh", "Rh", "Rh", "Rh", "Rh", "Rh", "Rh", "Rh", "Rh", "Rh", "Rh", "Rh", "Rh", "Rh", "Rh", "Rh", "Rh", "Rh", "Rh", "Rh", "Rh", "Rh", "Rh", "Rh", "Rh", "Rh", "Rh", "Rh", "Rh", "Rh", "Rh", "Rh", "Rh", "Rh", "Rh", "Rh", "Rh", "Rh", "Rh", "Rh", "Rh", "Rh", "Rh", "Rh", "Rh", "Rh", "Rh", "Rh", "Rh", "Rh", "Rh", "Rh", "Rh", "Rh", "Rh", "Rh", "Rh", "Rh", "Rh", "Rh", "Rh", "Rh", "Rh", "Rh", "Rh", "Rh", "Rh"], "positions_angstrom": [[-4.685, 1.367, 5.5], [-15.057, 1.367, 5.5], [-4.823, 5.427, 5.797], [-15.195, 5.427, 5.797], [-4.823, 2.772, 5.797], [-15.195, 2.772, 5.797], [-7.535, 1.367, 6.229], [-17.907, 1.367, 6.229], [-9.052, 1.366, 6.188], [-19.424, 1.366, 6.188], [-9.594, 4.098, 6.244], [-19.966, 4.098, 6.244], [-0.918, 4.098, 6.787], [-11.29, 4.098, 6.787], [-5.936, 4.099, 6.508], [-16.309, 4.099, 6.508], [-2.63, 4.099, 6.742], [-13.003, 4.099, 6.742], [-2.621, 1.367, 6.972], [-12.994, 1.367, 6.972], [-7.116, 0.022, 6.949], [-17.489, 0.022, 6.949], [-7.116, 2.711, 6.95], [-17.488, 2.711, 6.95], [-9.011, 5.452, 7.374], [-19.384, 5.452, 7.374], [-9.011, 2.744, 7.374], [-19.384, 2.744, 7.374], [-3.685, 5.45, 7.411], [-14.057, 5.45, 7.411], [-3.685, 2.748, 7.412], [-14.057, 2.748, 7.412], [-0.466, 5.404, 7.964], [-10.838, 5.404, 7.964], [-0.466, 2.792, 7.964], [-10.838, 2.792, 7.964], [-4.872, 4.099, 7.986], [-15.244, 4.099, 7.986], [-4.85, 1.367, 8.235], [-15.222, 1.367, 8.235], [-1.513, 1.366, 8.574], [-11.885, 1.366, 8.574], [-6.643, 1.367, 8.639], [-17.016, 1.367, 8.639], [-8.539, 1.366, 8.664], [-18.912, 1.366, 8.664], [-8.842, 4.098, 8.751], [-19.215, 4.098, 8.751], [-0.083, 4.098, 8.95], [-10.455, 4.098, 8.95], [-2.877, 0.082, 9.176], [-13.25, 0.082, 9.176], [-2.877, 2.651, 9.176], [-13.249, 2.651, 9.176], [-5.576, 4.098, 9.389], [-15.948, 4.098, 9.389], [-3.826, 1.367, 9.554], [-14.198, 1.367, 9.554], [-6.537, 5.368, 9.787], [-16.91, 5.368, 9.787], [-6.537, 2.829, 9.787], [-16.91, 2.829, 9.787], [-9.226, 1.366, 10.092], [-19.598, 1.366, 10.092], [-0.539, 1.366, 10.186], [-10.911, 1.366, 10.186], [-0.815, 4.098, 10.292], [-11.187, 4.098, 10.292], [-2.761, 4.098, 10.375], [-13.133, 4.098, 10.375], [-7.964, 4.098, 10.407], [-18.336, 4.098, 10.407], [-4.586, 4.098, 10.731], [-14.959, 4.098, 10.731], [-4.471, 1.366, 10.99], [-14.843, 1.366, 10.99], [-8.955, 0.085, 11.11], [-19.328, 0.085, 11.11], [-8.955, 2.647, 11.11], [-19.328, 2.647, 11.11], [-0.453, 0.0, 11.482], [-10.825, 0.0, 11.482], [-0.453, 2.732, 11.482], [-10.825, 2.732, 11.482], [-5.639, 0.0, 11.482], [-16.011, 0.0, 11.482], [-5.639, 2.732, 11.482], [-16.011, 2.732, 11.482], [-2.327, 5.364, 11.879], [-12.689, 5.379, 11.878], [-2.324, 2.81, 11.879], [-12.688, 2.823, 11.88], [-6.812, 4.101, 11.962], [-17.172, 4.098, 11.962], [-6.702, 1.37, 12.246], [-17.064, 1.366, 12.226], [-3.301, 1.356, 12.563], [-13.685, 1.368, 12.561], [-8.533, 1.38, 12.584], [-18.899, 1.364, 12.589], [-0.102, 1.36, 12.698], [-10.458, 1.371, 12.715], [-0.374, 4.09, 12.808], [-10.739, 4.102, 12.813], [-2.04, 4.083, 12.88], [-12.42, 4.103, 12.874], [-4.726, 0.097, 13.17], [-15.094, 0.097, 13.162], [-4.727, 2.649, 13.166], [-15.095, 2.641, 13.16], [-7.472, 4.114, 13.384], [-17.859, 4.1, 13.379], [-5.659, 1.379, 13.563], [-16.065, 1.369, 13.554], [-8.446, 5.383, 13.8], [-18.801, 5.378, 13.762], [-8.441, 2.851, 13.81], [-18.801, 2.817, 13.768], [-0.764, 1.33, 14.101], [-11.12, 1.371, 14.13], [-2.419, 1.318, 14.232], [-12.762, 1.369, 14.22], [-2.706, 4.057, 14.321], [-13.063, 4.106, 14.311], [-4.627, 4.108, 14.362], [-15.023, 4.1, 14.336], [-9.823, 4.107, 14.432], [-20.17, 4.07, 14.442], [-6.445, 4.127, 14.663], [-16.826, 4.107, 14.679], [-6.356, 1.396, 14.947], [-16.768, 1.371, 14.93], [-0.45, 0.041, 15.117], [-10.811, 0.075, 15.174], [-0.463, 2.615, 15.123], [-10.816, 2.678, 15.172], [-2.297, -0.066, 15.572], [-12.705, 0.01, 15.561], [-2.312, 2.659, 15.557], [-12.697, 2.736, 15.555], [-7.569, 0.097, 15.443], [-17.978, 0.016, 15.479], [-7.545, 2.722, 15.472], [-17.97, 2.728, 15.498], [-4.172, 5.346, 15.949], [-14.576, 5.398, 15.889], [-4.158, 2.729, 15.941], [-14.554, 2.793, 15.873], [-8.495, 4.145, 16.131], [-19.044, 4.101, 15.961], [-8.64, 1.411, 16.142], [-18.999, 1.369, 16.145], [-5.263, 1.352, 16.505], [-15.649, 1.378, 16.407], [-20.721, 1.331, 16.416], [-10.37, 1.374, 16.5], [-1.832, 1.27, 16.77], [-12.297, 1.372, 16.761], [-2.214, 3.999, 16.814], [-12.667, 4.105, 16.813], [-3.85, 4.017, 16.889], [-14.273, 4.089, 16.822], [-6.516, 0.076, 17.029], [-16.859, 0.089, 17.054], [-6.477, 2.809, 17.031], [-16.807, 2.736, 17.01], [-7.232, 4.176, 17.288], [-16.748, 4.138, 17.546], [-22.531, 9.087, 18.907], [-22.543, 6.336, 18.916], [-24.9, 4.656, 19.124], [-24.869, 7.404, 19.054], [-27.18, 5.855, 19.1], [-29.519, 4.362, 19.095], [-27.161, 8.526, 19.124], [-29.495, 7.094, 19.012], [-31.724, 5.648, 19.064], [-33.958, 4.173, 18.959], [-31.73, 8.346, 19.087], [-33.979, 6.919, 18.842], [-36.259, 5.456, 19.034], [-38.864, 3.707, 19.224], [-36.34, 8.143, 19.015], [-38.717, 6.456, 19.11], [-20.252, 5.032, 18.999], [-20.262, 7.708, 19.006], [-21.033, 9.068, 21.172], [-21.033, 6.333, 21.165], [-23.288, 4.896, 21.172], [-23.281, 7.622, 21.193], [-25.616, 6.068, 21.244], [-27.934, 4.491, 21.227], [-25.613, 8.774, 21.235], [-27.936, 7.216, 21.239], [-30.225, 5.751, 21.222], [-32.522, 4.229, 21.262], [-30.226, 8.452, 21.22], [-32.535, 6.962, 21.226], [-34.821, 5.438, 21.124], [-37.127, 3.952, 21.232], [-34.837, 8.165, 21.077], [-37.112, 6.681, 21.231], [-39.463, 5.109, 21.248], [-39.471, 7.766, 21.266], [-19.45, 3.76, 23.369], [-19.45, 6.492, 23.369], [-21.755, 4.974, 23.369], [-21.755, 7.706, 23.369], [-24.06, 6.188, 23.369], [-26.365, 4.67, 23.369], [-24.06, 8.92, 23.369], [-26.365, 7.402, 23.369], [-28.67, 5.884, 23.369], [-30.975, 4.367, 23.369], [-28.67, 8.616, 23.369], [-30.975, 7.099, 23.369], [-33.28, 5.581, 23.369], [-35.585, 4.063, 23.369], [-33.28, 8.313, 23.369], [-35.585, 6.795, 23.369], [-37.89, 5.277, 23.369], [-37.89, 8.009, 23.369], [-22.524, 9.021, 25.556], [-22.524, 6.289, 25.556], [-24.829, 4.772, 25.556], [-24.829, 7.504, 25.556], [-27.134, 5.986, 25.556], [-29.439, 4.468, 25.556], [-27.134, 8.718, 25.556], [-29.439, 7.2, 25.556], [-31.744, 5.682, 25.556], [-34.049, 4.164, 25.556], [-31.744, 8.414, 25.556], [-34.049, 6.896, 25.556], [-36.354, 5.379, 25.556], [-38.659, 3.861, 25.556], [-36.354, 8.111, 25.556], [-38.659, 6.593, 25.556], [-20.219, 5.075, 25.556], [-20.219, 7.807, 25.556]]}, "structure_relaxed_by_DFT": {"cell_angstrom": [[0.0, 5.464, 0.0], [-20.745, 0.0, 0.0], [0.0, 0.0, 31.056]], "elements": ["Be", "Be", "O", "O", "O", "O", "Be", "Be", "O", "O", "O", "O", "Al", "Al", "Al", "Al", "O", "O", "O", "O", "O", "O", "O", "O", "Al", "Al", "Al", "Al", "Al", "Al", "Al", "Al", "O", "O", "O", "O", "O", "O", "O", "O", "Al", "Al", "Al", "Al", "O", "O", "O", "O", "Be", "Be", "O", "O", "O", "O", "Be", "Be", "Be", "Be", "O", "O", "O", "O", "Be", "Be", "O", "O", "O", "O", "Al", "Al", "Al", "Al", "O", "O", "O", "O", "O", "O", "O", "O", "Al", "Al", "Al", "Al", "Al", "Al", "Al", "Al", "O", "O", "O", "O", "O", "O", "O", "O", "Al", "Al", "Al", "Al", "O", "O", "O", "O", "Be", "Be", "O", "O", "O", "O", "Be", "Be", "Be", "Be", "O", "O", "O", "O", "Be", "Be", "O", "O", "O", "O", "Al", "Al", "Al", "Al", "O", "O", "O", "O", "O", "O", "O", "O", "Al", "Al", "Al", "Al", "Al", "Al", "Al", "Al", "O", "O", "O", "O", "O", "O", "O", "O", "Al", "Al", "Al", "Al", "O", "O", "O", "O", "Be", "Be", "O", "O", "O", "O", "Be", "Be", "Rh", "Rh", "Rh", "Rh", "Rh", "Rh", "Rh", "Rh", "Rh", "Rh", "Rh", "Rh", "Rh", "Rh", "Rh", "Rh", "Rh", "Rh", "Rh", "Rh", "Rh", "Rh", "Rh", "Rh", "Rh", "Rh", "Rh", "Rh", "Rh", "Rh", "Rh", "Rh", "Rh", "Rh", "Rh", "Rh", "Rh", "Rh", "Rh", "Rh", "Rh", "Rh", "Rh", "Rh", "Rh", "Rh", "Rh", "Rh", "Rh", "Rh", "Rh", "Rh", "Rh", "Rh", "Rh", "Rh", "Rh", "Rh", "Rh", "Rh", "Rh", "Rh", "Rh", "Rh", "Rh", "Rh", "Rh", "Rh", "Rh", "Rh", "Rh", "Rh"], "positions_angstrom": [[-4.685, 1.367, 5.5], [-15.057, 1.367, 5.5], [-4.823, 5.427, 5.797], [-15.195, 5.427, 5.797], [-4.823, 2.772, 5.797], [-15.195, 2.772, 5.797], [-7.535, 1.367, 6.229], [-17.907, 1.367, 6.229], [-9.052, 1.366, 6.188], [-19.424, 1.366, 6.188], [-9.594, 4.098, 6.244], [-19.966, 4.098, 6.244], [-0.918, 4.098, 6.787], [-11.29, 4.098, 6.787], [-5.936, 4.099, 6.508], [-16.309, 4.099, 6.508], [-2.63, 4.099, 6.742], [-13.003, 4.099, 6.742], [-2.621, 1.367, 6.972], [-12.994, 1.367, 6.972], [-7.116, 0.022, 6.949], [-17.489, 0.022, 6.949], [-7.116, 2.711, 6.95], [-17.488, 2.711, 6.95], [-9.011, 5.452, 7.374], [-19.384, 5.452, 7.374], [-9.011, 2.744, 7.374], [-19.384, 2.744, 7.374], [-3.685, 5.45, 7.411], [-14.057, 5.45, 7.411], [-3.685, 2.748, 7.412], [-14.057, 2.748, 7.412], [-0.466, 5.404, 7.964], [-10.838, 5.404, 7.964], [-0.466, 2.792, 7.964], [-10.838, 2.792, 7.964], [-4.872, 4.099, 7.986], [-15.244, 4.099, 7.986], [-4.85, 1.367, 8.235], [-15.222, 1.367, 8.235], [-1.513, 1.366, 8.574], [-11.885, 1.366, 8.574], [-6.643, 1.367, 8.639], [-17.016, 1.367, 8.639], [-8.539, 1.366, 8.664], [-18.912, 1.366, 8.664], [-8.842, 4.098, 8.751], [-19.215, 4.098, 8.751], [-0.083, 4.098, 8.95], [-10.455, 4.098, 8.95], [-2.877, 0.082, 9.176], [-13.25, 0.082, 9.176], [-2.877, 2.651, 9.176], [-13.249, 2.651, 9.176], [-5.576, 4.098, 9.389], [-15.948, 4.098, 9.389], [-3.826, 1.367, 9.554], [-14.198, 1.367, 9.554], [-6.537, 5.368, 9.787], [-16.91, 5.368, 9.787], [-6.537, 2.829, 9.787], [-16.91, 2.829, 9.787], [-9.226, 1.366, 10.092], [-19.598, 1.366, 10.092], [-0.539, 1.366, 10.186], [-10.911, 1.366, 10.186], [-0.815, 4.098, 10.292], [-11.187, 4.098, 10.292], [-2.761, 4.098, 10.375], [-13.133, 4.098, 10.375], [-7.964, 4.098, 10.407], [-18.336, 4.098, 10.407], [-4.586, 4.098, 10.731], [-14.959, 4.098, 10.731], [-4.471, 1.366, 10.99], [-14.843, 1.366, 10.99], [-8.955, 0.085, 11.11], [-19.328, 0.085, 11.11], [-8.955, 2.647, 11.11], [-19.328, 2.647, 11.11], [-0.453, 0.0, 11.482], [-10.825, 0.0, 11.482], [-0.453, 2.732, 11.482], [-10.825, 2.732, 11.482], [-5.639, 0.0, 11.482], [-16.011, 0.0, 11.482], [-5.639, 2.732, 11.482], [-16.011, 2.732, 11.482], [-2.324, 5.367, 11.87], [-12.688, 5.383, 11.873], [-2.322, 2.808, 11.871], [-12.689, 2.823, 11.874], [-6.815, 4.101, 11.958], [-17.174, 4.099, 11.963], [-6.704, 1.37, 12.237], [-17.066, 1.369, 12.221], [-3.301, 1.357, 12.555], [-13.683, 1.371, 12.555], [-8.534, 1.383, 12.578], [-18.9, 1.369, 12.584], [-0.098, 1.362, 12.696], [-10.461, 1.373, 12.715], [-0.374, 4.091, 12.803], [-10.744, 4.104, 12.812], [-2.042, 4.084, 12.87], [-12.421, 4.106, 12.869], [-4.726, 0.096, 13.161], [-15.098, 0.1, 13.159], [-4.727, 2.649, 13.158], [-15.099, 2.647, 13.158], [-7.482, 4.117, 13.372], [-17.863, 4.107, 13.375], [-5.658, 1.378, 13.547], [-16.067, 1.374, 13.545], [-8.454, 5.389, 13.786], [-18.803, 5.384, 13.755], [-8.451, 2.855, 13.795], [-18.803, 2.824, 13.762], [-0.759, 1.333, 14.099], [-11.12, 1.38, 14.131], [-2.416, 1.32, 14.215], [-12.768, 1.379, 14.212], [-2.704, 4.059, 14.3], [-13.068, 4.116, 14.302], [-4.63, 4.106, 14.361], [-15.025, 4.107, 14.335], [-9.832, 4.115, 14.442], [-20.182, 4.076, 14.441], [-6.454, 4.13, 14.645], [-16.831, 4.119, 14.685], [-6.37, 1.401, 14.92], [-16.776, 1.383, 14.917], [-0.452, 0.045, 15.108], [-10.823, 0.085, 15.171], [-0.466, 2.619, 15.114], [-10.827, 2.685, 15.17], [-2.299, -0.065, 15.549], [-12.712, 0.023, 15.547], [-2.319, 2.658, 15.533], [-12.706, 2.745, 15.544], [-7.58, 0.106, 15.418], [-17.99, 0.028, 15.467], [-7.555, 2.726, 15.445], [-17.98, 2.738, 15.489], [-4.177, 5.348, 15.912], [-14.59, 5.413, 15.866], [-4.172, 2.742, 15.901], [-14.57, 2.814, 15.852], [-8.512, 4.15, 16.099], [-19.048, 4.112, 15.956], [-8.644, 1.419, 16.129], [-19.0, 1.378, 16.129], [-5.265, 1.358, 16.451], [-15.652, 1.398, 16.364], [-20.724, 1.344, 16.42], [-10.376, 1.385, 16.506], [-1.844, 1.269, 16.747], [-12.317, 1.383, 16.751], [-2.228, 3.996, 16.789], [-12.687, 4.116, 16.807], [-3.861, 4.027, 16.868], [-14.285, 4.112, 16.819], [-6.516, 0.078, 16.991], [-16.87, 0.129, 17.067], [-6.482, 2.814, 16.996], [-16.816, 2.753, 17.014], [-7.246, 4.181, 17.248], [-16.681, 4.163, 17.516], [-22.54, 9.066, 18.863], [-22.551, 6.318, 18.877], [-24.9, 4.621, 19.096], [-24.875, 7.36, 19.029], [-27.17, 5.838, 19.041], [-29.517, 4.326, 19.038], [-27.161, 8.5, 19.059], [-29.474, 7.063, 18.961], [-31.706, 5.603, 19.018], [-33.957, 4.132, 18.926], [-31.708, 8.342, 19.03], [-33.957, 6.884, 18.837], [-36.244, 5.437, 18.985], [-38.868, 3.674, 19.128], [-36.336, 8.102, 18.973], [-38.723, 6.413, 19.016], [-20.266, 4.998, 18.963], [-20.275, 7.678, 18.978], [-21.037, 9.039, 21.122], [-21.034, 6.303, 21.128], [-23.296, 4.86, 21.122], [-23.29, 7.591, 21.137], [-25.617, 6.034, 21.183], [-27.927, 4.471, 21.174], [-25.621, 8.739, 21.183], [-27.93, 7.199, 21.174], [-30.224, 5.728, 21.175], [-32.525, 4.205, 21.195], [-30.228, 8.427, 21.176], [-32.532, 6.941, 21.172], [-34.824, 5.422, 21.085], [-37.135, 3.922, 21.172], [-34.838, 8.15, 21.052], [-37.128, 6.651, 21.171], [-39.453, 5.084, 21.181], [-39.459, 7.766, 21.202], [-19.454, 3.741, 23.299], [-19.454, 6.473, 23.299], [-21.759, 4.956, 23.299], [-21.759, 7.688, 23.299], [-24.064, 6.17, 23.299], [-26.369, 4.652, 23.299], [-24.064, 8.902, 23.299], [-26.369, 7.384, 23.299], [-28.674, 5.866, 23.299], [-30.979, 4.348, 23.299], [-28.674, 8.598, 23.299], [-30.979, 7.08, 23.299], [-33.284, 5.563, 23.299], [-35.589, 4.045, 23.299], [-33.284, 8.295, 23.299], [-35.589, 6.777, 23.299], [-37.894, 5.259, 23.299], [-37.894, 7.991, 23.299], [-22.528, 9.003, 25.486], [-22.528, 6.271, 25.486], [-24.832, 4.753, 25.486], [-24.832, 7.485, 25.486], [-27.138, 5.967, 25.486], [-29.442, 4.45, 25.486], [-27.138, 8.699, 25.486], [-29.442, 7.182, 25.486], [-31.748, 5.664, 25.486], [-34.052, 4.146, 25.486], [-31.748, 8.396, 25.486], [-34.052, 6.878, 25.486], [-36.358, 5.36, 25.486], [-38.662, 3.842, 25.486], [-36.358, 8.092, 25.486], [-38.662, 6.574, 25.486], [-20.222, 5.057, 25.486], [-20.222, 7.789, 25.486]]}, "run_times": ["search of a film's placings with PET-MAD (240 atoms): 303 s on 16 vCPUs (AMD EPYC).", "r²SCAN+rVV10 relaxation of a slab, 5 runs (72 to 240 atoms): 65 to 1,197 s each on 16 vCPUs (AMD EPYC, Intel Xeon).", "r²SCAN+rVV10 levels of a slab (240 atoms): 288 s on 16 vCPUs (AMD EPYC)."]}